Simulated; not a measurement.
{"material": "amorphous Ti₇₆Zn₁₇Ta₇ oxide", "nominal_atomic_percent": {"O": 65.1, "Ta": 2.44, "Ti": 26.53, "Zn": 5.93}, "how_its_cells_were_made": "The learned potential PET-MAD-S 1.6 cooled 6 melts of about 98 atoms (starting temperature 2700 to 3200 K) at 60 to 71 K/ps, with its pressure corrected to DFT's, to 45% of their starting temperature, and then to 300 K in a few ps. VASP, in r²SCAN+rVV10 without spin, then relaxed each glass's atoms and volume at 0 K. Springs kept the hot anions from pairing. So fast a quench leaves more disorder than a real glass has, and the composition may really crystallise or unmix.", "cell": "Number 6 of 6. One cell's values scatter about the glass's.", "atoms_in_the_cell": {"O": 63, "Ta": 2, "Ti": 26, "Zn": 6}, "structure": {"method": "A learned potential's quench, last relaxed in r²SCAN+rVV10 by our DFT code.", "cubic_cell_side_angstrom": 10.34, "positions_angstrom": {"O": [[8.3, 8.78, 7.82], [7.8, 0.84, 9.07], [2.08, 1.57, 3.11], [0.91, 6.53, 2.55], [0.21, 7.64, 8.09], [9.43, 6.93, 0.3], [3.49, 9.23, 1.83], [10.13, 2.56, 8.84], [8.72, 8.03, 2.78], [5.75, 9.22, 8.0], [9.53, 0.62, 3.85], [0.09, 10.21, 8.87], [2.86, 10.32, 4.71], [3.44, 1.26, 1.15], [7.21, 1.73, 4.67], [9.21, 3.31, 3.62], [2.19, 2.31, 7.4], [9.03, 6.6, 5.56], [0.49, 1.51, 0.98], [9.08, 0.83, 6.54], [1.38, 5.33, 9.64], [1.44, 4.21, 1.82], [4.81, 1.78, 8.0], [5.09, 9.25, 3.83], [1.36, 7.08, 5.77], [4.28, 7.89, 9.79], [2.49, 2.94, 9.94], [7.56, 9.08, 5.33], [7.81, 6.22, 7.83], [0.76, 9.59, 5.76], [7.05, 7.91, 10.26], [9.21, 9.71, 0.57], [5.31, 0.58, 5.79], [3.83, 3.99, 2.25], [0.55, 4.57, 7.14], [0.82, 9.39, 2.83], [5.62, 2.66, 0.51], [8.25, 3.32, 6.44], [9.49, 4.08, 0.58], [7.35, 10.25, 2.66], [3.0, 4.91, 6.71], [4.05, 7.66, 6.0], [6.92, 5.37, 0.64], [5.94, 10.27, 0.36], [3.14, 9.65, 7.22], [1.65, 4.65, 4.38], [3.49, 2.53, 5.25], [1.51, 8.09, 0.24], [6.0, 7.23, 2.36], [5.26, 1.35, 3.03], [6.56, 3.77, 2.69], [5.25, 6.39, 7.72], [2.92, 7.75, 3.79], [8.76, 5.6, 2.43], [8.17, 1.95, 1.15], [0.65, 2.18, 5.29], [4.55, 5.18, 10.03], [6.25, 6.74, 5.25], [3.15, 6.53, 1.53], [6.67, 3.99, 8.72], [5.61, 3.98, 5.94], [4.2, 5.65, 4.19], [2.73, 7.03, 8.25]], "Ta": [[3.75, 1.07, 6.6], [9.42, 1.27, 10.02]], "Ti": [[8.9, 2.22, 5.18], [9.18, 9.71, 2.47], [0.23, 5.41, 0.88], [6.55, 10.29, 4.47], [4.67, 5.5, 6.11], [5.05, 7.4, 3.97], [3.19, 6.38, 10.03], [6.48, 5.62, 9.06], [2.63, 5.31, 2.99], [3.66, 0.42, 2.87], [1.98, 2.44, 1.43], [1.33, 6.31, 7.35], [6.47, 1.2, 1.5], [8.38, 3.78, 2.17], [1.98, 8.16, 2.12], [10.3, 8.35, 9.76], [2.02, 3.52, 5.72], [0.95, 0.63, 4.35], [7.66, 7.44, 6.31], [4.28, 8.15, 7.88], [9.82, 9.76, 7.15], [2.49, 8.53, 5.44], [5.34, 4.25, 1.26], [1.35, 3.41, 8.62], [7.72, 6.92, 1.42], [7.09, 9.46, 9.13]], "Zn": [[6.51, 2.77, 7.29], [9.81, 6.6, 3.83], [5.19, 8.53, 1.03], [4.18, 1.88, 9.78], [5.62, 2.99, 4.27], [8.97, 4.97, 6.95]]}}, "density": {"method": "The volume that VASP's r²SCAN+rVV10 gave after the learned potential's quench.", "known_error": "It was 4% from the measured density (root mean square) in 45 oxide glasses and dense films.", "g_per_cm3": 4.52}, "thermal_conductivity": {"method": "Calculated by the harmonic theory of Allen and Feldman, in r²SCAN+rVV10 without spin, by our plane-wave PAW DFT code. That relaxed the cell's atoms again at its volume, to 0.003 eV/Å, and found its force constants by perturbation theory, at 500 eV and Γ. They were interpolated to 4×4×4 wavevectors, with the long-ranged forces of the Born charges. A mode's diffusivity sums its couplings to the others by the heat flux, and we gave that sum's delta function a Gaussian's standard deviation of 1.2 meV, which is four spacings of the lower half of the modes. The modes have Bose–Einstein statistics, and the structure is frozen at every temperature. Anharmonicity, the long free paths of sound waves, any electrons' heat and a film's interfaces are left out.", "known_error": "It usually reads low, and it failed its check on films. For about 55 bulk oxide glasses at room temperature, it gave a median 0.8 of the measured value, and 0.65 to 1.1 for eight in ten. About a quarter of those were measured as diffusivities, which we multiplied by our own heat capacities. For 19 oxide and nitride films the median was 0.8 too, but that range was 0.5 to 1.6, and it predicted the changes between one laboratory's films no better than assuming none. In–Zn and In–Ga–Zn oxides read 0.45 to 0.75, and no oxide of Hf or Zr could be checked. Other temperatures are nearly unchecked, and the cold values can be much lower still, as Si₃N₄'s was at 100 K.", "at_300_k_w_per_m_k": 1.1, "along_x_y_and_z_at_300_k_w_per_m_k": [1.11, 1.07, 1.11], "by_temperature_w_per_m_k": {"100 K": 0.5, "150 K": 0.727, "200 K": 0.892, "250 K": 1.01, "300 K": 1.1, "400 K": 1.21, "500 K": 1.27, "600 K": 1.3}}, "dielectric_response": {"method": "Perturbation theory in r²SCAN+rVV10 by our DFT code, on a shifted 2×2×2 mesh, with the ions' part from the harmonic modes at Γ. One soft mode can dominate that part in a cell.", "known_error": "These weren't themselves checked against measurements. In 356 oxide cells both constants were a median 2% above those of a method in VASP, whose static constant erred by about 25% against measured oxides. That one was 1.6 to 1.8 times too high for five of nine films with much La or Zr, and only 0.4 to 0.6 of the four highest measured constants, those of Nb₂O₅, SrTa₂O₆, LaLuO₃ and a bismuth borate.", "electronic_dielectric_constant": 5.32, "static_dielectric_constant": 27.5, "mean_born_charges_e": {"O": -2.61, "Ta": 6.75, "Ti": 5.23, "Zn": 2.44}}, "run_times": ["r²SCAN+rVV10 relaxation, perturbation theory with a field and Allen–Feldman sums in our DFT code (97 atoms): 452 s on 16 vCPUs (AMD EPYC)."]}